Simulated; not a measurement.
{"formula": "HfTi2Co4As4", "space_group": "Pm", "property": "electric field gradients and quadrupole couplings", "method": {"name": "r²SCAN", "program": "dft", "known_error": "In our tests on 74 crystals, none a known magnet or with a U, 83 quadrupole couplings lay typically 10% from the measured ones, but small ones can be far off, and in four salts with nearly degenerate d orbitals Fe's Mössbauer splittings were mostly 1.6 to 3 times too large."}, "notes": ["The gradients are for atoms at rest. Vzz is the tensor's principal value of largest size. A coupling is the size of eQVzz/h, for the isotope's tabulated quadrupole moment Q (Stone, IAEA, INDC(NDS)-0833, 2021). A site's number counts its element's sites in the structure's order.", "Spin–orbit coupling is left out, which can move the gradients at and beside Hf. In our tests it moved some heavy elements' by next to nothing, and Bi's in Bi₂Se₃ by over half.", "The gradients are those of the magnetic state, whose order, uneven filling of the orbitals or slight distortion can give a site a gradient or an asymmetry that the structure's symmetry forbids. Where it makes a site's atoms differ, the largest is given. An NQR line leaves out the hyperfine field of that order, which would split it.", "The remaining notes are on the crystal's structure and ground state.", "r²SCAN puts the magnetic metals Cr, Fe and Co too low in energy beside many of their compounds, so one that has been made can seem unstable, most of all where that element is among its competing phases.", "r²SCAN can give a metal moments that are too large, or that the real one lacks, and can choose the wrong order."], "caution": "Some of these results are doubtful; see the notes after them.", "values": {"sites": {"Hf": {"Vzz_1e21_V_per_m2": -14.6, "asymmetry": 0.74, "isotope": "177Hf", "quadrupole_coupling_size_MHz": 1193, "highest_NQR_line_MHz": 241}, "Ti1": {"Vzz_1e21_V_per_m2": -2.48, "asymmetry": 0.21, "isotope": "49Ti", "quadrupole_coupling_size_MHz": 14.8, "highest_NQR_line_MHz": 3.17}, "Ti2": {"Vzz_1e21_V_per_m2": -1.89, "asymmetry": 0.5, "isotope": "49Ti", "quadrupole_coupling_size_MHz": 11.3, "highest_NQR_line_MHz": 2.35}, "Co1": {"Vzz_1e21_V_per_m2": 3.46, "asymmetry": 0.65, "isotope": "59Co", "quadrupole_coupling_size_MHz": 35.1, "highest_NQR_line_MHz": 7.19}, "Co2": {"Vzz_1e21_V_per_m2": 3.64, "asymmetry": 0.92, "isotope": "59Co", "quadrupole_coupling_size_MHz": 37.0, "highest_NQR_line_MHz": 7.21}, "Co3": {"Vzz_1e21_V_per_m2": 3.78, "asymmetry": 0.43, "isotope": "59Co", "quadrupole_coupling_size_MHz": 38.3, "highest_NQR_line_MHz": 8.06}, "Co4": {"Vzz_1e21_V_per_m2": 4.27, "asymmetry": 0.44, "isotope": "59Co", "quadrupole_coupling_size_MHz": 43.4, "highest_NQR_line_MHz": 9.11}, "As1": {"Vzz_1e21_V_per_m2": -6.01, "asymmetry": 0.77, "Vzz_axis": "along b", "isotope": "75As", "quadrupole_coupling_size_MHz": 45.2, "highest_NQR_line_MHz": 24.7}, "As2": {"Vzz_1e21_V_per_m2": 2.12, "asymmetry": 0.49, "Vzz_axis": "along a (towards a neighbouring Co)", "isotope": "75As", "quadrupole_coupling_size_MHz": 15.9, "highest_NQR_line_MHz": 8.28}, "As3": {"Vzz_1e21_V_per_m2": 6.72, "asymmetry": 0.01, "Vzz_axis": "at 72° to its shortest bond (to Co)", "isotope": "75As", "quadrupole_coupling_size_MHz": 50.5, "highest_NQR_line_MHz": 25.3}, "As4": {"Vzz_1e21_V_per_m2": -8.96, "asymmetry": 0.95, "Vzz_axis": "towards a neighbouring Ti", "isotope": "75As", "quadrupole_coupling_size_MHz": 67.4, "highest_NQR_line_MHz": 38.4}}}, "structure": {"cell": {"a": 6.124, "b": 3.78, "c": 7.013, "beta": 90.71}, "sites": [["Hf", "1a", 0, 0, 0], ["Ti", "1b", 0.046, 0.5, 0.6189], ["Ti", "1b", 0.5341, 0.5, 0.4903], ["Co", "1a", 0.3601, 0, 0.7432], ["Co", "1a", 0.8701, 0, 0.3671], ["Co", "1b", 0.1435, 0.5, 0.2522], ["Co", "1b", 0.6766, 0.5, 0.8573], ["As", "1a", 0.2546, 0, 0.4141], ["As", "1a", 0.7459, 0, 0.6781], ["As", "1b", 0.309, 0.5, 0.9376], ["As", "1b", 0.7549, 0.5, 0.1861]], "relaxed_in": "r²SCAN", "starting_structure": "a calculated one from the Open Quantum Materials Database"}, "ground_state": {"method": "r²SCAN", "program": "dft", "energy_above_hull_meV_per_atom": 110, "magnetic_order": "antiferromagnetic", "kind_of_order_is_decided_in_this_method": false}, "notes_on_the_results": {"notes": ["By Löwdin's projections, As1's p orbital along the axis of Vzz holds 1.34 electrons, and the two across it 1.28 each on average; As3's p orbital along the axis of Vzz holds 1.24 electrons, and the two across it 1.30 each on average; As4's p orbital along the axis of Vzz holds 1.35 electrons, and the two across it 1.24 each on average. These counts move charge from anions to cations, so they compare only between sites with like neighbours, and to about 0.03 electron. In our tests an imbalance of under 0.2 electron followed the gradient poorly.", "At Hf, Ti1, Ti2, Co1, Co2, Co3 and Co4, a coarser mesh of k-points may change the gradient by up to a quarter, or by 0.04 × 10²¹ V/m² where it is small.", "Where the asymmetry is near 1, Vzz's sign and axis say little.", "The remaining notes are on the crystal's structure and ground state.", "The magnetic order is undecided, since the lowest states are too close to rank with confidence."]}, "run_times": {"this_property": ["r²SCAN single point with electric field gradients, 2 runs (22 atoms, spin-polarised): 4.3 min (264 k-points) and 8.3 min (624 k-points) on 16 vCPUs (Intel Xeon).", "r²SCAN single point (22 atoms, 288 k-points, spin-polarised): 4.9 min on 16 vCPUs (Intel Xeon).", "Together these used 4.7 vCPU-hours."]}}